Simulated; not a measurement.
{"material": "amorphous Ta₅₁Al₃₁Nb₁₈ oxide", "nominal_atomic_percent": {"Al": 9.72, "Nb": 5.64, "O": 68.65, "Ta": 15.99}, "how_its_cells_were_made": "The learned potential PET-MAD-S 1.6 cooled 6 melts of about 101 atoms (starting temperature 4000 to 4500 K) at 89 to 98 K/ps, with its pressure corrected to DFT's, to 45% of their starting temperature, and then to 300 K in a few ps. VASP, in r²SCAN+rVV10 without spin, then relaxed each glass's atoms and volume at 0 K. Springs kept the hot anions from pairing. So fast a quench leaves more disorder than a real glass has, and the composition may really crystallise or unmix.", "cells": 6, "density": {"method": "The volume that VASP's r²SCAN+rVV10 gave after the learned potential's quench.", "known_error": "It was 4% from the measured density (root mean square) in 45 oxide glasses and dense films.", "g_per_cm3": 5.91}, "thermal_conductivity": {"method": "Calculated by the harmonic theory of Allen and Feldman, in r²SCAN+rVV10 without spin, by our plane-wave PAW DFT code. That relaxed each cell's atoms again at its volume, to 0.003 eV/Å, and found its force constants by perturbation theory, at 500 eV and Γ. They were interpolated to 4×4×4 wavevectors, with the long-ranged forces of the Born charges. A mode's diffusivity sums its couplings to the others by the heat flux, and we gave that sum's delta function a Gaussian's standard deviation of 1.2 to 1.3 meV, which is four spacings of the lower half of the modes. The modes have Bose–Einstein statistics, and the structure is frozen at every temperature. Anharmonicity, the long free paths of sound waves, any electrons' heat and a film's interfaces are left out.", "known_error": "It usually reads low, and it failed its check on films. For about 55 bulk oxide glasses at room temperature, it gave a median 0.8 of the measured value, and 0.65 to 1.1 for eight in ten. About a quarter of those were measured as diffusivities, which we multiplied by our own heat capacities. For 19 oxide and nitride films the median was 0.8 too, but that range was 0.5 to 1.6, and it predicted the changes between one laboratory's films no better than assuming none. In–Zn and In–Ga–Zn oxides read 0.45 to 0.75, and no oxide of Hf or Zr could be checked. Other temperatures are nearly unchecked, and the cold values can be much lower still, as Si₃N₄'s was at 100 K.", "numerical_tests": "In tests on three to fourteen oxide cells each, other k-points, a higher cutoff or HSE06 moved the value at 300 K by under 2%. Twice the atoms moved Al₂O₃'s by 2%, and SiO₂'s by −1 ± 8%. VASP's force constants, with our own sum, agreed within 3% in two cells.", "cautions": ["Some of these results are doubtful; see the notes after them."], "at_300_k_w_per_m_k": 0.705, "its_standard_error_over_the_cells": 0.03, "by_cell_at_300_k_w_per_m_k": {"1": 0.613, "2": 0.735, "3": 0.675, "4": 0.806, "5": 0.739, "6": 0.661}, "thermal_diffusivity_at_300_k_mm2_per_s": 0.321, "by_temperature_w_per_m_k": {"100 K": 0.348, "150 K": 0.48, "200 K": 0.577, "250 K": 0.65, "300 K": 0.705, "400 K": 0.779, "500 K": 0.823, "600 K": 0.85}, "notes_on_the_results": {"cautions": ["In cell 3, some interpolated modes away from Γ are imaginary, and are left out."]}}, "minimum_thermal_conductivity": {"method": "Cahill and Pohl's formula, for comparison, with the speeds of sound from Voigt's averages of VASP's r²SCAN+rVV10 elastic constants. For those a learned potential proposed how the ions follow a strain.", "known_error": "For about 75 oxides and nitrides, the value at 300 K was a median 1.0 times the measured one, and 0.7 to 1.6 for eight in ten. Such cells' Young's moduli average about a fifth under the measured ones, so the speeds are probably a tenth low.", "longitudinal_and_transverse_speeds_km_per_s": [4.45, 2.51], "at_300_k_w_per_m_k": 0.85, "at_high_temperature_w_per_m_k": 0.93}, "thermodynamics": {"method": "Our harmonic sums over the same r²SCAN+rVV10 modes of our DFT code, at constant volume.", "known_error": "They weren't checked against measurements. They leave out anharmonicity, expansion, the glass transition and the configurational entropy.", "heat_capacity_j_per_g_k": {"100 K": 0.149, "150 K": 0.225, "200 K": 0.287, "250 K": 0.335, "300 K": 0.372, "400 K": 0.422, "500 K": 0.451, "600 K": 0.47}, "vibrational_entropy_at_300_k_j_per_k_and_mole_of_atoms": 18.5, "zero_point_energy_mev_per_atom": 76.9}, "vibrations": {"method": "Our sums over the same harmonic r²SCAN+rVV10 modes and Allen–Feldman diffusivities of our DFT code, with the cells pooled. A participation ratio is 1 where all atoms share a mode's energy equally.", "known_error": "They weren't checked against measurements. In four cells of various glasses, VASP's wavenumbers agreed within about 5 cm⁻¹ (root mean square). So small a cell describes the lowest band poorly, and overstates a localised mode's participation ratio.", "columns": ["per cent of the modes", "their mean diffusivity in mm²/s", "per cent of the conductivity at 300 K", "their mean participation ratio at Γ", "per cent of the infrared intensity at Γ, by the Born charges of every cell"], "by_wavenumber_per_cm": {"0 to 100": [9.1, 0.537, 21.3, 0.23, 0.5], "100 to 200": [15.4, 0.358, 23.1, 0.35, 3.4], "200 to 300": [15.8, 0.328, 20.1, 0.42, 9.7], "300 to 400": [13.9, 0.287, 13.9, 0.38, 11.9], "400 to 500": [12.0, 0.211, 7.7, 0.3, 11.5], "500 to 600": [9.4, 0.173, 4.1, 0.22, 16.8], "600 to 700": [8.1, 0.236, 3.9, 0.21, 21.5], "700 to 800": [6.0, 0.282, 2.8, 0.22, 12.5], "800 to 900": [4.7, 0.335, 2.0, 0.2, 7.6], "900 to 1000": [4.6, 0.219, 1.0, 0.14, 3.5], "1000 to 1100": [1.0, 0.084, 0.1, 0.07, 1.0]}}, "dielectric_response": {"method": "Perturbation theory in r²SCAN+rVV10 by our DFT code, on a shifted 2×2×2 mesh, with the ions' part from the harmonic modes at Γ. One soft mode can dominate that part in a cell, so these are medians over every cell.", "known_error": "These weren't themselves checked against measurements. In 356 oxide cells both constants were a median 2% above those of a method in VASP, whose static constant erred by about 25% against measured oxides. That one was 1.6 to 1.8 times too high for five of nine films with much La or Zr, and only 0.4 to 0.6 of the four highest measured constants, those of Nb₂O₅, SrTa₂O₆, LaLuO₃ and a bismuth borate.", "electronic_dielectric_constant": 3.89, "static_dielectric_constant": 14.4, "mean_born_charges_e": {"Al": 3.25, "Nb": 5.64, "O": -2.27, "Ta": 5.81}}, "run_times": ["r²SCAN+rVV10 relaxation, perturbation theory with a field and Allen–Feldman sums in our DFT code, 6 runs (96 to 102 atoms): 448 to 608 s each on 16 vCPUs (AMD EPYC)."]}